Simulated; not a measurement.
{"formula": "Sc2MnInC", "space_group": "P4/mmm", "property": "magnetocrystalline anisotropy and orbital moments", "method": {"name": "r²SCAN with spin–orbit coupling, in the projected form, by second variation, summed by tetrahedra", "program": "dft", "known_error": "On 20 ferromagnetic metals in our tests, given their measured structures and orders, it had the measured easy direction for 16 and the anisotropy constant within a factor of two for 10, but another order can reverse its sign. r²SCAN has no unique form for spins that can tilt. On 60 random magnets with small cells, in the DFT code but with smearing, older PAW data and coarser k-meshes, the spin–orbit part in its multicollinear form, which we trust less, differed from the projected form's by a median of 21%, and had the other sign for 6. In the projected form, second variation came within 10% of self-consistent runs for 56 of the 58 of those that had both."}, "notes": ["In the calculated order, spins are opposed in all of the Mn–Mn pairs at 4.05 Å and in none at 4.57 Å. The real crystal's pattern can be another.", "The anisotropy is for 0 K, and includes the dipolar energy. We haven't tested the orbital moments against measurements.", "The remaining notes are on the crystal's structure and ground state.", "r²SCAN can give a metal moments that are too large, or that the real one lacks, and can choose the wrong order."], "structure": {"cell": {"a": 4.567, "c": 4.049}, "sites": [["Sc", "2e", 0, 0.5, 0.5], ["Mn", "1a", 0, 0, 0], ["In", "1c", 0.5, 0.5, 0], ["C", "1b", 0, 0, 0.5]], "relaxed_in": "r²SCAN", "starting_structure": "a calculated one from the Alexandria database"}, "values": {"anisotropy_constant_MJ_per_m3": -0.32, "anisotropy_energy_meV_per_magnetic_atom": -0.17, "easy_plane_at_right_angles_to": "c", "direction_is_clear_of_the_k_point_error": true, "orbital_moments_μB": {"spins along c": {"Mn": 0.018, "In": 0.003}, "spins along a": {"Mn": 0.005, "In": 0.003}}}, "ground_state": {"method": "r²SCAN", "program": "dft", "energy_above_hull_meV_per_atom": 0, "magnetic_order": "antiferromagnetic"}, "notes_on_the_results": {"notes": ["Spin–orbit coupling is added to the collinear state by second variation. In r²SCAN the spin moments within atomic spheres are Mn ±3.18, In ±0.04 μB.", "The spins lie in the plane at right angles to c. Along c they cost 0.167 meV per magnetic atom more, so K = −0.317 MJ/m³, to within about 0.036 from the k-points and how they are summed.", "In meV per magnetic atom, the energy along a less that along c is made of −0.154 from spin–orbit coupling in second variation with smearing, +0.038 from removing the smearing and −0.051 from the dipolar fields between the atoms (without a sample's shape). Half the change in each element's spin–orbit energy is Sc +0.010, Mn −0.163, In +0.010, C +0.002. That splits what two elements cause together equally between them, and would add up to the first part if second order were exact.", "Orbital moments are means over a site's atoms, projected on orthogonalised (Löwdin) atomic orbitals, in second variation, and positive where parallel to the atom's spin.", "The dipolar part is summed over the spin density of the run without spin–orbit coupling. It leaves out each atom's field on itself, taking an atom to be all the points that lie nearest to it. With touching spheres as the atoms, it would be −0.080 meV per magnetic atom, in place of −0.051.", "In its projected form, r²SCAN sees the spin density only along the direction that is being tested, so a tilt of the spins away from that direction has no exchange field.", "The finest k-mesh has 1,728 points. The directions' energies are summed on it by tetrahedra, which have no smearing but converge more slowly with the k-mesh. The density, the spin and orbital moments and the elements' shares have a Gaussian smearing of 0.1 eV. The PAW data and the cutoff, of 528 eV, are the defaults of the DFT code."]}, "run_times": {"this_property": ["r²SCAN single point (10 atoms, 216 k-points, spin-polarised): 20 s on 4 vCPUs (Intel Xeon).", "NumPy and SciPy, dipolar sum over the spin density: 7 s on 4 vCPUs (Intel Xeon).", "r²SCAN single point with force-theorem magnetic anisotropy, continued from the converged state (10 atoms, 216 k-points, 1,728-point k-mesh for the non-self-consistent bands, spin-polarised): 2.4 min on 4 vCPUs (Intel Xeon).", "Together these used 11 vCPU-minutes."]}}